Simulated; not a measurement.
{"formula": "Ti4CN2", "space_group": "Cmcm", "property": "Bader charges", "method": {"name": "r²SCAN, with Bader's analysis of the density", "program": "our DFT code", "known_error": "In our tests on over 100 crystals, our DFT code's and VASP's mean charges of an element differed by 0.01 e in the median, and by about 0.3 e at most, in perchlorates, where our DFT code's match a calculation with all the electrons."}, "notes": ["Sites are numbered by element in the order of the structure's list, and are given only where an element's atoms differ by 0.05 e or more.", "A Bader charge is not an oxidation state: in a salt it's usually smaller, and in an alloy it also counts how the atoms share the space.", "Our own script averages the atoms' charges, and gives any maximum of the density on a bond between two like atoms of a non-metal or metalloid to those atoms.", "Electrons between the atoms, as in an electride, count as an atom's unless the density has a maximum there."], "structure": {"cell": {"a": 2.999, "b": 9.801, "c": 10.083}, "sites": [["Ti", "4a", 0, 0, 0], ["Ti", "4c", 0, 0.4484, 0.25], ["Ti", "8f", 0, 0.2762, 0.6187], ["C", "4c", 0, 0.1012, 0.25], ["N", "8f", 0, 0.3626, 0.0654]], "relaxed_in": "r²SCAN", "starting_structure": "a calculated one from the Alexandria database"}, "values": {"mean_charges_e": {"Ti": 1.46, "C": -2.07, "N": -1.89}, "charges_of_unlike_sites_e": {"Ti1": 1.54, "Ti2": 1.48, "Ti3": 1.42}, "mean_basin_volumes_Å3": {"Ti": 9.3, "C": 14.3, "N": 11.2}}, "ground_state": {"method": "r²SCAN", "program": "our DFT code", "energy_above_hull_meV_per_atom": 94, "magnetic_order": "none"}, "run_times": {"this_property": ["Our DFT code, r²SCAN single point with Bader charges (14 atoms, 640 k-points): 16 s on 16 vCPUs (AMD EPYC)."]}}